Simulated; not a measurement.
{"formula": "Sr2Pt6GeAs", "space_group": "C2/m", "property": "optical response and colour of a metal", "method": {"name": "r²SCAN", "program": "dft", "known_error": "In our tests on 21 metals, its reflectance near 633 nm missed the measured one by 4 percentage points in the median, but by 19 to 28 in copper, TiN and AuAl₂, and in an earlier test by 38 in VN."}, "notes": ["The spectrum is that of independent particles, without local fields or spin–orbit coupling. The free electrons' damping isn't calculated, but taken as 0.1 eV. The transitions between bands are smeared by 0.1 eV, and their lifetimes, which would smooth peaks and dips, are left out.", "A reflectance is a flat surface's at normal incidence, and the colour is that of its mirror reflection in daylight. They and ε are means over polarisations. The film is free-standing and has that mean ε, and the sunlight is AM1.5G. The sphere is far smaller than the wavelength, and a value for a range is a mean over photon energy.", "The lowest plasmon is taken as the first energy at which ε₁ rises through zero with an ε₂ under 2, or under 5 if that zero is sharp. The strongest peak of energy loss can lie far higher. Over 8 eV ε₁ often grazes zero, so the plasmon can be many eV wide, and another zero could have counted. Its energy hasn't been tested against measurement."], "structure": {"cell": {"a": 12.235, "b": 5.598, "c": 8.181, "beta": 131.55}, "sites": [["Sr", "4i", 0.2538, 0, 0.8013], ["Pt", "4i", 0.2487, 0, 0.3678], ["Pt", "8j", 0.0247, 0.2473, 0.2772], ["Ge", "2a", 0, 0, 0], ["As", "2d", 0, 0.5, 0.5]], "relaxed_in": "r²SCAN", "starting_structure": "a calculated one from the Alexandria database"}, "values": {"unscreened_plasma_energy_of_free_electrons_eV": 3.54, "least_unscreened_plasma_energy_over_polarisations_eV": 2.94, "polarisation_of_plasmon_and_onset": "in the direction in which the crystal conducts best", "lowest_plasmon_eV": 11.33, "interband_onset_eV": null, "reflectance_percent": {"450 nm": 51, "550 nm": 53, "633 nm": 53, "650 nm": 53}, "permittivity_at_633_nm": {"ε1": -0.01, "ε2": 19}, "interband_ε2": {"0.5 eV": 44, "0.75 eV": 34, "1 eV": 30, "1.25 eV": 25, "1.5 eV": 21, "2 eV": 19, "3 eV": 13, "5 eV": 4.8}, "plasmonic_quality_−ε1/ε2_at_633_nm": 0.0, "colour_CIELAB": {"L*": 78, "a*": 0, "b*": 1, "C*": 1}, "sunlight_absorbed_by_an_opaque_piece_percent": 44, "daylight_through_a_10_nm_film_percent": 25, "width_of_hyperbolic_range_eV": 0.0, "absorption_of_a_small_sphere_in_water_um2_per_um3": {"400 to 700 nm": 17, "700 to 1350 nm": 5.8}, "mean_interband_ε2_from_800_to_2500_nm": 29}, "ground_state": {"method": "r²SCAN", "program": "dft", "energy_above_hull_meV_per_atom": 86, "magnetic_order": "none"}, "notes_on_the_results": {"notes": ["The free electrons' plasma energy is 3.54 eV (3.8 at 7° from a, 3.8 along b and 2.9 nearly perpendicular to the ab plane). The plasmon is given for light polarised in the direction in which the crystal conducts best. That polarisation's ε₁ first rises through zero at 4.82 eV, but with an ε₂ of 4.8 that is too damped to count as a plasmon. With such a loss a zero counts only if its width is under a fifth of its energy, and this one's width is 4.67 eV. The lowest zero that is sharp, or has little loss, is the plasmon at 11.33 eV.", "For light polarised in the direction in which the crystal conducts best, the ε₂ of the transitions between bands is already over 1 at 0.3 eV, the lowest energy that is looked at, so no onset is given. A clear window, in which it stays under 1 just above the plasmon, is looked for only where the plasmon lies under 5 eV.", "At 633 nm, by axis, ε is −3.0 + 20i at 5° from c, 0.27 + 17i along b and 2.7 + 19i nearly perpendicular to the bc plane. Depending on the polarisation, the reflectance runs from 51 to 56%, a contrast of 5 points.", "The absorption of a small sphere of it in water has no strong, clear peak between 0.5 and 5 eV, but rises to 71 μm² per μm³ by 5 eV. The sphere's plasmon needs ε₁ near −3.5 and a small ε₂.", "From 0.52 eV to 2.21 eV, ε₁ is negative for one polarisation and positive for another, and that is the widest of several such stretches. But to count as hyperbolic it has to be larger in size than ε₂ in both, and no such range is 0.05 eV wide. Within that stretch it comes nearest at 0.88 eV, where ε is −11 + 32i at 6° from a and 11 + 37i nearly perpendicular to the ab plane."]}, "run_times": {"this_property": ["r²SCAN single point with independent-particle optics (10 atoms, 288 k-points, 144-point k-mesh for the optics, 180 bands, k·p interpolation between the k-points): 38 s on 16 vCPUs (AMD EPYC)."]}}